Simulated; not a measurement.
{"formula": "LaAg4Al", "space_group": "Cmmm", "property": "optical response and colour of a metal", "method": {"name": "r²SCAN", "program": "dft", "known_error": "In our tests on 21 metals, its reflectance near 633 nm missed the measured one by 4 percentage points in the median, but by 19 to 28 in copper, TiN and AuAl₂, and in an earlier test by 38 in VN."}, "notes": ["The spectrum is that of independent particles, without local fields or spin–orbit coupling. The free electrons' damping isn't calculated, but taken as 0.1 eV. The transitions between bands are smeared by 0.1 eV, and their lifetimes, which would smooth peaks and dips, are left out.", "A reflectance is a flat surface's at normal incidence, and the colour is that of its mirror reflection in daylight. They and ε are means over polarisations. The film is free-standing and has that mean ε, and the sunlight is AM1.5G. The sphere is far smaller than the wavelength, and a value for a range is a mean over photon energy.", "r²SCAN puts the filled d bands of Ag too high, so any transitions from them begin too low, in a true metal by some tenths of an eV. r²SCAN misplaces the f levels of La, so the transitions from or to them are unreliable.", "The lowest plasmon is taken as the first energy at which ε₁ rises through zero with an ε₂ under 2, or under 5 if that zero is sharp. The strongest peak of energy loss can lie far higher. Over 8 eV ε₁ often grazes zero, so the plasmon can be many eV wide, and another zero could have counted. Its energy hasn't been tested against measurement."], "values": {"unscreened_plasma_energy_of_free_electrons_eV": 4.83, "least_unscreened_plasma_energy_over_polarisations_eV": 4.13, "polarisation_of_plasmon_and_onset": "along b", "lowest_plasmon_eV": 9.97, "interband_onset_eV": null, "reflectance_percent": {"450 nm": 45, "550 nm": 60, "633 nm": 68, "650 nm": 69}, "permittivity_at_633_nm": {"ε1": -9.7, "ε2": 11}, "interband_ε2": {"0.5 eV": 72, "0.75 eV": 59, "1 eV": 40, "1.25 eV": 24, "1.5 eV": 16, "2 eV": 10, "3 eV": 6.0, "5 eV": 6.5}, "plasmonic_quality_−ε1/ε2_at_633_nm": 0.87, "colour_CIELAB": {"L*": 82, "a*": 1, "b*": 15, "C*": 15}, "sunlight_absorbed_by_an_opaque_piece_percent": 33, "daylight_through_a_10_nm_film_percent": 41, "width_of_hyperbolic_range_eV": 0.0, "absorption_of_a_small_sphere_in_water_um2_per_um3": {"400 to 700 nm": 32, "700 to 1350 nm": 4.4}, "mean_interband_ε2_from_800_to_2500_nm": 41}, "structure": {"cell": {"a": 5.729, "b": 9.381, "c": 4.61}, "sites": [["La", "2a", 0, 0, 0], ["Ag", "4f", 0.25, 0.25, 0.5], ["Ag", "4i", 0, 0.3429, 0], ["Al", "2c", 0.5, 0, 0.5]], "relaxed_in": "r²SCAN", "starting_structure": "a guess, made by putting other elements into another crystal's structure, and relaxing or resizing it with learned potentials"}, "ground_state": {"method": "r²SCAN", "program": "dft", "energy_above_hull_meV_per_atom": 7, "magnetic_order": "none"}, "notes_on_the_results": {"notes": ["The free electrons' plasma energy is 4.83 eV (4.1 along a, 5.3 along b and 5.0 along c). The plasmon is given for light polarised along b, where the crystal conducts best. That polarisation's ε₁ first rises through zero at 3.44 eV, but with an ε₂ of 5.8 that is too damped to count as a plasmon. The lowest zero that is sharp, or has little loss, is the plasmon at 9.97 eV.", "Up to 8 eV, the mean ε₂ of the transitions between bands has a local peak of 8.3 at 4.4 eV. For light polarised along b, the ε₂ of the transitions between bands is already over 1 at 0.3 eV, the lowest energy that is looked at, so no onset is given. A clear window, in which it stays under 1 just above the plasmon, is looked for only where the plasmon lies under 5 eV.", "At 633 nm, depending on the polarisation, it reflects 64% along a, 68% along b and 71% along c, a contrast of 7 points.", "Between 0.5 and 5 eV, a small sphere of it in water absorbs with its most prominent peak at 2.81 eV, where its cross-section for each volume is 47 μm² per μm³ and ε is −2.7 + 5.5i for the polarisation that absorbs most. By 5 eV that cross-section has risen further, to 78. The sphere's plasmon needs ε₁ near −3.5 and a small ε₂.", "From 3.00 eV to 4.93 eV, ε₁ is negative for one polarisation and positive for another. But to count as hyperbolic it has to be larger in size than ε₂ in both, and no such range is 0.05 eV wide. Within that stretch it comes nearest at 4.05 eV, where ε is −2.0 + 8.4i along a, 1.3 + 6.4i along b and 2.4 + 10i along c."]}, "run_times": {"this_property": ["r²SCAN single point with independent-particle optics (6 atoms, 504 k-points, 48 empty bands, k·p interpolation between the k-points): 16 min on 4 vCPUs (AMD EPYC)."]}}